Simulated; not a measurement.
{"formula": "UO3", "space_group": "I4_1/amd", "property": "Bader charges", "method": {"name": "r²SCAN, with Bader's analysis of the density", "program": "our DFT code", "known_error": "In our tests on over 100 crystals, our DFT code's and VASP's mean charges of an element differed by 0.01 e in the median, and by about 0.3 e at most, in perchlorates, where our DFT code's match a calculation with all the electrons."}, "notes": ["Sites are numbered by element in the order of the structure's list, and are given only where an element's atoms differ by 0.05 e or more.", "A Bader charge is not an oxidation state: in a salt it's usually smaller, and in an alloy it also counts how the atoms share the space.", "Our own script averages the atoms' charges, and gives any maximum of the density on a bond between two like atoms of a non-metal or metalloid to those atoms.", "The values leave out spin–orbit coupling.", "The remaining notes are on the crystal's structure and ground state.", "A real form can lie above another if it is made at high pressure or temperature. DFT can also misrank two forms, as r²SCAN puts rutile above anatase, and hcp Co above bcc.", "Where empty 5f levels set the gap, that in r²SCAN can be far narrower than a hybrid functional's, and we haven't tested it against measurement.", "With spin–orbit coupling a gap in r²SCAN is usually too narrow, so it needn't be nearer the real one than the gap without."], "caution": "The crystal's structure or ground state is in some doubt; see the notes after the results.", "values": {"mean_charges_e": {"U": 3.05, "O": -1.02}, "charges_of_unlike_sites_e": {"U1": 3.02, "U2": 3.08, "O1": -0.91, "O2": -0.99, "O3": -1.15}, "mean_basin_volumes_Å3": {"U": 14.8, "O": 15.1}}, "structure": {"origin_choice": 2, "cell": {"a": 6.941, "c": 19.967}, "sites": [["U", "8c", 0, 0, 0], ["U", "8e", 0, 0.25, 0.1874], ["O", "16h", 0, 0.0071, 0.4338], ["O", "16h", 0, 0.0485, 0.0923], ["O", "16h", 0, 0.0554, 0.7652]], "relaxed_in": "r²SCAN", "starting_structure": "a measured one from the Crystallography Open Database"}, "ground_state": {"method": "r²SCAN", "program": "our DFT code", "energy_above_hull_meV_per_atom": 34, "magnetic_order": "none"}, "notes_on_the_results": {"notes": ["The remaining notes are on the crystal's structure and ground state.", "The crystal's relaxation began in space group Fddd with 32 atoms in the primitive cell, and ended within 0.03 Å of the higher symmetry of space group I4_1/amd.", "The crystal lies 34 meV per atom above another structure of this formula, one from our own calculations in space group I4/mmm."]}, "run_times": {"this_property": ["Our DFT code, r²SCAN single point with Bader charges (32 atoms, 96 k-points): 56 s on 16 vCPUs (Intel Xeon)."]}}